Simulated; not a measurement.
{"formula": "Mg2SnGeN4", "space_group": "Pmn2_1", "property": "phonon spectrum", "method": {"name": "harmonic phonons by finite displacements in r²SCAN", "program": "The DFT code for the forces and phonopy 4.13 for the interpolation, with our own scripts for the force constants and sums", "known_error": "In our tests of r²SCAN on insulators without moments, the highest optical frequency at Γ, without any longitudinal shift, was typically 1.3% from the measured one (91 crystals) and the entropy at 298 K 1.2% (62), with nine in ten within about 6 and 4%, but one soft polar mode was 30% too low."}, "notes": ["The force constants are from frozen waves at 8 distinct wavevectors, on a superlattice that is at least 10 Å across.", "The LO–TO splitting is from Born charges and ε∞ found by perturbation theory with r²SCAN.", "The optical frequencies at Γ are without the shift of the longitudinal modes.", "The sums over the modes are given whether or not the crystal survives to each temperature, and leave out anharmonicity and thermal expansion.", "An instability between the calculated wavevectors could be missed, as could a weak one to a uniform strain.", "The Debye temperature is that of a Debye spectrum with the same mean frequency, and can lie far from the usual one, which rests on the sound waves.", "The dispersion's lines are in the reciprocal axes of the conventional cell, and run from Γ up to the wave that doubles the primitive cell. A point with * is interpolated, which is least sure for the lowest branches, and can make a real mode imaginary. At ζ = 0 the longitudinal modes have their shift for that direction.", "Wavevectors q are in the reciprocal axes of the conventional cell.", "The values leave out spin–orbit coupling.", "The remaining notes are on the crystal's structure and ground state.", "The gap in r²SCAN is typically 20 to 30% too narrow, by our tests."], "structure": {"cell": {"a": 6.532, "b": 5.856, "c": 5.329}, "sites": [["Mg", "4b", 0.249, 0.1658, 0], ["Sn", "2a", 0, 0.3462, 0.4962], ["Ge", "2a", 0, 0.6665, 0.9935], ["N", "2a", 0, 0.364, 0.1066], ["N", "2a", 0, 0.6693, 0.6445], ["N", "4b", 0.2337, 0.824, 0.1063]], "relaxed_in": "r²SCAN", "starting_structure": "a calculated one from the Alexandria database"}, "values": {"has_imaginary_modes": false, "highest_frequency_cm-1": 773, "optical_frequencies_at_gamma_cm-1": [107, 133, 146, 181, 184, 206, 208, 225, 229, 246, 260, 261, 294, 308, 325, 327, 360, 364, 377, 382, 390, 471, 478, 482, 495, 509, 512, 544, 552, 558, 559, 570, 578, 592, 593, 623, 623, 627, 632, 662, 679, 692, 704, 706, 729], "highest_longitudinal_frequency_at_gamma_cm-1": 773, "frequencies_at_zone_boundary_cm-1": {"q = (0, 1/2, 0)": [73, 90, 98, 117, 137, 146, 170, 183, 202, 203, 213, 215, 239, 247, 264, 311, 312, 314, 334, 340, 358, 359, 384, 400, 476, 483, 489, 494, 508, 514, 537, 550, 559, 561, 568, 585, 587, 604, 624, 629, 639, 661, 672, 691, 700, 708, 730, 756], "q = (1/2, 0, 0)": [94, 94, 96, 96, 167, 167, 181, 181, 213, 213, 218, 218, 271, 271, 286, 286, 311, 311, 332, 332, 357, 357, 363, 363, 478, 478, 486, 486, 528, 528, 554, 554, 557, 557, 582, 582, 597, 597, 631, 631, 654, 654, 685, 685, 711, 711, 735, 735], "q = (0, 0, 1/2)": [94, 94, 107, 107, 131, 131, 178, 178, 178, 178, 208, 208, 222, 222, 264, 264, 288, 288, 348, 348, 396, 396, 410, 410, 485, 485, 511, 511, 516, 516, 549, 549, 581, 581, 585, 585, 595, 595, 619, 619, 627, 627, 666, 666, 704, 704, 754, 754], "q = (0, 1/2, 1/2)": [110, 110, 129, 129, 140, 140, 186, 186, 195, 195, 210, 210, 220, 220, 233, 233, 266, 266, 362, 362, 384, 384, 412, 412, 496, 496, 510, 510, 512, 512, 542, 542, 572, 572, 582, 582, 604, 604, 627, 627, 627, 627, 673, 673, 703, 703, 754, 754], "q = (1/2, 1/2, 0)": [118, 118, 123, 123, 150, 150, 184, 184, 204, 204, 222, 222, 289, 289, 293, 293, 307, 307, 312, 312, 347, 347, 358, 358, 476, 476, 494, 494, 521, 521, 552, 552, 557, 557, 576, 576, 601, 601, 634, 634, 658, 658, 690, 690, 702, 702, 735, 735], "q = (1/2, 0, 1/2)": [124, 124, 126, 126, 153, 153, 173, 173, 188, 188, 193, 193, 266, 266, 271, 271, 301, 301, 308, 308, 381, 381, 388, 388, 488, 488, 500, 500, 533, 533, 554, 554, 566, 566, 592, 592, 604, 604, 621, 621, 641, 641, 670, 670, 711, 711, 748, 748], "q = (1/2, 1/2, 1/2)": [127, 127, 131, 131, 157, 157, 192, 192, 203, 203, 206, 206, 233, 233, 241, 241, 330, 330, 336, 336, 361, 361, 366, 366, 497, 497, 504, 504, 522, 522, 546, 546, 559, 559, 600, 600, 612, 612, 626, 626, 636, 636, 674, 674, 708, 708, 747, 747]}, "dispersion_cm-1": {"(ζ, 0, 0)": {"ζ = 0": [0, 0, 0, 107, 133, 146, 181, 184, 208, 209, 225, 229, 246, 260, 261, 294, 308, 325, 327, 360, 364, 377, 382, 390, 472, 478, 482, 495, 509, 528, 544, 552, 559, 570, 578, 592, 593, 593, 623, 627, 632, 662, 679, 692, 704, 706, 729, 745], "ζ = 1/4*": [47, 48, 95, 129, 130, 142, 174, 201, 217, 219, 220, 225, 242, 259, 272, 287, 310, 329, 330, 352, 354, 364, 372, 381, 476, 478, 482, 491, 519, 529, 545, 553, 558, 566, 580, 586, 595, 596, 626, 632, 636, 662, 680, 690, 708, 708, 729, 743], "ζ = 1/2": [94, 94, 96, 96, 167, 167, 181, 181, 213, 213, 218, 218, 271, 271, 286, 286, 311, 311, 332, 332, 357, 357, 363, 363, 478, 478, 486, 486, 528, 528, 554, 554, 557, 557, 582, 582, 597, 597, 631, 631, 654, 654, 685, 685, 711, 711, 735, 735]}, "(0, ζ, 0)": {"ζ = 0": [0, 0, 0, 107, 133, 146, 181, 184, 206, 208, 226, 229, 246, 260, 261, 294, 308, 325, 327, 363, 364, 377, 382, 390, 471, 478, 482, 502, 509, 512, 544, 552, 558, 561, 570, 592, 593, 623, 623, 624, 627, 662, 662, 692, 693, 706, 727, 767], "ζ = 1/4*": [48, 55, 99, 105, 132, 146, 188, 190, 192, 196, 213, 221, 238, 248, 273, 304, 313, 320, 338, 339, 366, 370, 382, 394, 474, 482, 484, 498, 510, 511, 540, 554, 556, 561, 567, 590, 591, 607, 624, 628, 639, 658, 670, 692, 697, 706, 727, 763], "ζ = 1/2": [73, 90, 98, 117, 137, 146, 170, 183, 202, 203, 213, 215, 239, 247, 264, 311, 312, 314, 334, 340, 358, 359, 384, 400, 476, 483, 489, 494, 508, 514, 537, 550, 559, 561, 568, 585, 587, 604, 624, 629, 639, 661, 672, 691, 700, 708, 730, 756]}, "(0, 0, ζ)": {"ζ = 0": [0, 0, 0, 107, 133, 146, 181, 184, 206, 208, 225, 231, 246, 260, 261, 294, 308, 325, 327, 360, 364, 381, 383, 390, 471, 478, 495, 509, 512, 516, 544, 558, 559, 570, 578, 591, 593, 618, 623, 627, 632, 634, 662, 679, 701, 704, 729, 773], "ζ = 1/4*": [56, 61, 107, 110, 131, 132, 177, 186, 186, 196, 201, 215, 228, 251, 262, 271, 295, 330, 335, 350, 380, 391, 394, 401, 479, 481, 504, 510, 512, 517, 545, 554, 568, 573, 582, 589, 592, 612, 623, 624, 627, 628, 663, 674, 702, 703, 737, 768], "ζ = 1/2": [94, 94, 107, 107, 131, 131, 178, 178, 178, 178, 208, 208, 222, 222, 264, 264, 288, 288, 348, 348, 396, 396, 410, 410, 485, 485, 511, 511, 516, 516, 549, 549, 581, 581, 585, 585, 595, 595, 619, 619, 627, 627, 666, 666, 704, 704, 754, 754]}}, "density_of_states": {"bin_width_cm-1": 40, "percent_of_modes": [0, 1, 4, 7, 7, 8, 6, 4, 5, 7, 1, 1, 9, 7, 9, 9, 5, 5, 4, 0]}, "mean_frequency_cm-1": 419, "mean_frequency_by_element_cm-1": {"Mg": 339, "Sn": 188, "Ge": 273, "N": 553}, "debye_temperature_of_the_mean_frequency_K": 804, "widest_gap_cm-1": 59, "branch_groups": [{"branches": 24, "range_cm-1": [0, 412], "kinetic_energy_percent": {"Mg": 41, "Sn": 23, "Ge": 22, "N": 14}}, {"branches": 22, "range_cm-1": [471, 713], "kinetic_energy_percent": {"N": 86}}, {"branches": 2, "range_cm-1": [727, 773], "kinetic_energy_percent": {"N": 92}}], "zero_point_energy_meV_per_atom": 78.0, "vibrational_free_energy_meV_per_atom": {"50 K": 78, "100 K": 77, "200 K": 71, "298 K": 58, "600 K": -15, "1000 K": -165}, "vibrational_entropy_J_per_K_mol_atoms": {"50 K": 0.7, "100 K": 3.1, "200 K": 9.4, "298 K": 15.6, "600 K": 29.8, "1000 K": 41.8}, "isochoric_heat_capacity_J_per_K_mol_atoms": {"50 K": 1.8, "100 K": 5.8, "200 K": 13.0, "298 K": 17.6, "600 K": 22.6, "1000 K": 24.0}, "isochoric_specific_heat_at_298_K_J_per_g_K": 0.474, "mean_on_site_force_constant_N_per_m": {"Mg": 186, "Sn": 361, "Ge": 423, "N": 272}, "rms_displacement_along_one_axis_at_298_K_Å": {"Mg": 0.071, "Sn": 0.061, "Ge": 0.057, "N": 0.069}, "rms_displacement_along_one_axis_at_0_K_Å": {"Mg": 0.049, "Sn": 0.031, "Ge": 0.033, "N": 0.051}, "rms_displacement_by_axis_at_298_K_Å": {"Mg": {"a": 0.07, "b": 0.068, "c": 0.075}, "Sn": {"a": 0.06, "b": 0.061, "c": 0.062}, "Ge": {"a": 0.057, "b": 0.058, "c": 0.058}, "N": {"a": 0.069, "b": 0.067, "c": 0.07}}}, "ground_state": {"method": "r²SCAN", "program": "dft", "energy_above_hull_meV_per_atom": 19, "magnetic_order": "none"}, "notes_on_the_results": {"notes": ["The zone's boundary is listed only where a wave doubles the cell. The softest mode there has 50% of its kinetic energy on Sn, 26% on Ge and 15% on N, and moves the atoms mostly along a."]}, "run_times": {"this_property": ["r²SCAN single point (16 atoms, 128 k-points): 20 s on 4 vCPUs (AMD EPYC).", "r²SCAN single point, 118 runs: from 10 s (16 atoms, 128 k-points) to 33 s (32 atoms, 64 k-points) on 16 vCPUs (AMD EPYC), summing to 39 min.", "r²SCAN DFPT permittivity and Born charges with their ground state (16 atoms, 72 k-points, further k-points of its own for the field's response): 41 s on 16 vCPUs (AMD EPYC).", "phonopy, phonon spectrum and thermal properties from given force constants (16 atoms): 4 s on 4 vCPUs (AMD EPYC).", "phonopy, phonon density of states from given force constants (16 atoms): 3 s on 4 vCPUs (AMD EPYC).", "phonopy, phonon dispersion from given force constants (16 atoms): 2 s on 4 vCPUs (AMD EPYC).", "Together these used 11 vCPU-hours."]}}